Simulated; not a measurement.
{"formula": "Cs2CrTe3O12", "space_group": "R-3m", "property": "relaxed structure and formation energy", "method": {"name": "r²SCAN", "program": "our DFT code", "known_error": "On oxides and halides in our tests, it missed measured formation enthalpies by 0.07 eV per atom and volumes by 1% on average. Its competing phases and elements may have used any of our builds. Put on one zero, their energies agreed within 0.13 meV per atom in nine of ten, but about one magnetic run in fifty ended in another state."}, "notes": ["A learned potential took the relaxation's first steps, and DFT finished it. No distortion of lower symmetry was looked for, except any that an order of spins or orbitals brings, so the crystal may be unstable against one.", "The values with spin–orbit coupling rest on a further run, with no atom moved and the spins started along c. All the others leave it out. In our tests on six compounds, our DFT code and VASP differed by 0.01 eV per atom on average in the coupling's effect on the formation energy.", "The hull is built from a list of measured and predicted phases of these elements, in the same method. Most of those were relaxed by a learned potential and then loosely by DFT, which in a few left the potential's cell as it was.", "In our tests the cohesive energies of 22 transition metals missed by 0.4 eV per atom on average, and a compound carries its elements' errors in proportion.", "A label such as O1 counts that element's sites, in the structure's order.", "Our list of phases has no other structure of this formula, so none was compared.", "Its gap is called direct or indirect in the zone of the magnetic cell, which is twice as large as the crystal's primitive cell and folds its bands.", "r²SCAN can choose the wrong magnetic order, or give one to a crystal that really has none."], "caution": "Some of these results are doubtful; see the notes after them.", "structure": {"cell": {"a": 7.207, "c": 17.225}, "sites": [["Cs", "6c", 0, 0, 0.3708], ["Cr", "3a", 0, 0, 0], ["Te", "9d", 0.5, 0, 0.5], ["O", "18h", 0.127, 0.873, 0.9386], ["O", "18h", 0.1303, 0.8697, 0.1933]], "relaxed_in": "r²SCAN", "before_relaxation": {"source": "a guess, made by putting other elements into another crystal's structure, and relaxing or resizing it with learned potentials", "space_group": "R-3m", "cell": {"a": 7.193, "c": 17.253}, "sites": [["Cs", "6c", 0, 0, 0.3711], ["Cr", "3a", 0, 0, 0], ["Te", "9d", 0.5, 0, 0.5], ["O", "18h", 0.1274, 0.8726, 0.9385], ["O", "18h", 0.1303, 0.8697, 0.193]]}}, "values": {"formation_energy_eV_per_atom": -1.488, "energy_above_hull_meV_per_atom": 0, "cohesive_energy_eV_per_atom": 4.03, "band_gap_eV": 0.41, "gap_is_direct": false, "least_direct_gap_eV": 0.58, "density_g_per_cm3": 5.74, "volume_Å3_per_atom": 14.35, "magnetic_order": "antiferromagnetic", "kind_of_order_is_decided_in_this_method": true, "net_moment_μB_per_formula_unit": 0.0, "formation_energy_with_spin_orbit_eV_per_atom": -1.476, "band_gap_with_spin_orbit_eV": 0.41, "dimensions_of_bonding": 3, "is_polar": false, "nearest_neighbours_Å": {"Te–O": 1.88, "Cr–O": 1.91, "Cs–O": 3.09}, "neighbours": {"Cs": "9 O (6 at 3.09 and 3 at 3.46 Å) [9 more O at 3.66 to 3.69 Å]", "Cr": "6 O at 1.91 Å [CrO₆ octahedron]", "Te": "6 O (2 at 1.88 and 4 at 1.95 Å) [TeO₆ octahedron, angles 87 to 93°]", "O1": "1 Te at 1.88 Å, 1 Cr at 1.91 Å (Te–O–Cr 139°) and 1 Cs at 3.09 Å", "O2": "2 Te at 1.95 Å (135° apart) and 2 Cs at 3.09 and 3.46 Å"}, "lowest_mixture_of_other_formulas": [{"formula": "CsTe2O6", "space_group": "R-3m", "share_of_atoms": 0.625, "formation_energy_eV_per_atom": -1.29, "structure_is_from": "the Materials Project"}, {"formula": "Cs2Cr2O7", "space_group": "C2/c", "share_of_atoms": 0.229, "formation_energy_eV_per_atom": -2.046, "structure_is_by_analogy": true}, {"formula": "TeO3", "space_group": "R-3c", "share_of_atoms": 0.083, "formation_energy_eV_per_atom": -0.932, "structure_is_from": "the Materials Project"}, {"formula": "Cr2TeO6", "space_group": "P4_2/mnm", "share_of_atoms": 0.062, "formation_energy_eV_per_atom": -1.886}], "energy_above_that_mixture_meV_per_atom": -17}, "notes_on_the_results": {"notes": ["Through its 6 O, Cr shares corners with 6 Te. Through its 6 O, Te shares corners with 2 Cr and 4 Te (Te–O–Te 135°). That count leaves out Cs.", "The formation energy is relative to bcc Cs, antiferromagnetic bcc Cr, trigonal Te and O₂ molecules.", "The relaxed crystal is itself among the listed phases, one built by analogy with a form of Cs₂TiTe₃O₁₂.", "In its magnetic order, a distortion strains the crystal by up to 0.4% and shifts atoms by up to 0.03 Å, which is averaged out in the structure that is given. Before that averaging, Cr has 6 O (4 at 1.89 and 2 at 1.94 Å).", "Without a U, the gap in r²SCAN of a compound with moments on an open d shell can be several times too narrow."]}, "run_times": {"relaxation_and_ground_state": ["The learned potential PET-OMat, first guess at the structure, which DFT may not use (18 atoms): 11 s on 4 vCPUs (AMD EPYC).", "Our DFT code, r²SCAN single point, 4 runs (18 atoms, spin-polarised): from 42 s (50 k-points) to 57 s (5×5×5 k-mesh, light settings) on 4 vCPUs (Intel Xeon), summing to 3.2 min.", "Our DFT code, r²SCAN single point, 4 runs (spin-polarised): from 12 s (18 atoms, 128 k-points, light settings) to 34 s (18 atoms, 7×7×7 k-mesh) on 16 vCPUs (Intel Xeon), summing to 78 s.", "Our DFT code, r²SCAN relaxation (18 atoms, 175 k-points, spin-polarised, 5 steps): 50 s on 16 vCPUs (AMD EPYC).", "Our DFT code, r²SCAN single point, 2 runs (18 atoms, light settings): 17 s (5×5×5 k-mesh) and 23 s (98 k-points, spin-polarised) on 4 vCPUs (Intel Xeon).", "Our DFT code, r²SCAN single point, 8 runs (spin-polarised): from 11 s (18 atoms, 4×4×4 k-mesh, light settings) to 31 s (36 atoms, 64 k-points, light settings) on 16 vCPUs, summing to 2.8 min.", "Our DFT code, r²SCAN relaxation, 3 runs (spin-polarised): from 12 s (18 atoms, 144 k-points, 2 steps) to 69 s (36 atoms, 32 k-points, 6 steps) on 16 vCPUs (Intel Xeon), summing to 95 s.", "Our DFT code, r²SCAN single point with band energies, 3 runs (36 atoms, spin-polarised): from 29 s (24 k-points, bands at 11 k-points) to 58 s (81 k-points, bands at 80 k-points) on 16 vCPUs (Intel Xeon), summing to 2.2 min.", "Our DFT code, r²SCAN+SOC single point with band energies (36 atoms, 24 k-points, bands at 11 k-points): 91 s on 16 vCPUs (Intel Xeon).", "Together these used 3.0 vCPU-hours."]}}